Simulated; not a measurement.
{"formula": "PbSnBrCl3", "space_group": "Cmcm", "property": "relaxed structure and formation energy", "method": {"name": "r²SCAN+rVV10", "program": "dft", "known_error": "On layered crystals in our tests, it missed measured formation enthalpies by 0.08 eV per atom and volumes by 1.9% on average. Its competing phases and elements may have used any of our builds. Put on one zero, their energies agreed within 0.13 meV per atom in nine of ten, but about one magnetic run in fifty ended in another state."}, "notes": ["A learned potential took the relaxation's first steps, and DFT finished it. No distortion of lower symmetry was looked for, except any that an order of spins or orbitals brings, so the crystal may be unstable against one.", "The values with spin–orbit coupling rest on a further run, with no atom moved. All the others leave it out. In our tests on four compounds of Pb, formation energies lay 0.12 eV per atom below measured enthalpies on average without the coupling, and 0.03 below with it.", "The hull is built from a list of measured and predicted phases of these elements, in the same method. Most of those were relaxed by a learned potential and then loosely by DFT, which in a few left the potential's cell as it was.", "Without spin–orbit coupling, which lowers free atoms of Tl, Pb, Bi and Po, the cohesive energy is too high.", "A label such as Cl1 counts that element's sites, in the structure's order.", "Our list of phases has no other structure of this formula, so none was compared.", "Without spin–orbit coupling, the gap in r²SCAN+rVV10 of a halide of Tl or Pb is typically about 10% too narrow."], "values": {"formation_energy_eV_per_atom": -1.119, "energy_above_hull_meV_per_atom": 132, "cohesive_energy_eV_per_atom": 3.12, "band_gap_eV": 2.51, "gap_is_direct": false, "least_direct_gap_eV": 2.54, "density_g_per_cm3": 4.09, "volume_Å3_per_atom": 34.66, "magnetic_order": "none", "formation_energy_with_spin_orbit_eV_per_atom": -1.067, "band_gap_with_spin_orbit_eV": 2.46, "least_direct_gap_with_spin_orbit_eV": 2.48, "dimensions_of_bonding": 2, "is_polar": false, "nearest_neighbours_Å": {"Sn–Cl": 2.84, "Pb–Br": 2.86}, "neighbours": {"Pb": "2 Br at 2.86 Å and 4 Cl (2 at 2.91 and 2 at 3.14 Å) [PbBr₂Cl₄ octahedron, angles 81 to 98°]", "Sn": "6 Cl (4 at 2.84 and 2 at 2.89 Å) [SnCl₆ octahedron, angles 84 to 96°]", "Br": "2 Pb at 2.86 Å (95° apart)", "Cl1": "2 Sn at 2.89 Å and 2 Pb at 3.14 Å", "Cl2": "2 Sn at 2.84 Å and 1 Pb at 2.91 Å"}, "lowest_mixture_of_other_formulas": [{"formula": "PbCl2", "space_group": "Pnma", "share_of_atoms": 0.5, "formation_energy_eV_per_atom": -1.464, "structure_is_from": "the Materials Project"}, {"formula": "SnBrCl", "space_group": "Pnma", "share_of_atoms": 0.5, "formation_energy_eV_per_atom": -1.038, "structure_is_from": "OQMD"}], "energy_above_that_mixture_meV_per_atom": 132}, "structure": {"cell": {"a": 4.231, "b": 17.057, "c": 11.527}, "sites": [["Pb", "4c", 0, 0.3535, 0.25], ["Sn", "4a", 0, 0, 0], ["Br", "4c", 0, 0.7404, 0.25], ["Cl", "4c", 0, 0.9897, 0.25], ["Cl", "8f", 0, 0.3888, 0.0032]], "relaxed_in": "r²SCAN+rVV10", "before_relaxation": {"source": "a calculated one from the Alexandria database", "space_group": "Cmcm", "cell": {"a": 4.327, "b": 18.856, "c": 11.467}, "sites": [["Pb", "4c", 0, 0.3579, 0.25], ["Sn", "4a", 0, 0, 0], ["Br", "4c", 0, 0.7554, 0.25], ["Cl", "4c", 0, 0.9812, 0.25], ["Cl", "8f", 0, 0.399, 0.0011]]}}, "notes_on_the_results": {"notes": ["Through its 2 Br and 4 Cl, Pb shares edges with 2 Pb and 4 Sn. Through its 6 Cl, Sn shares edges with 4 Pb and 2 Sn, and corners with 2 Sn (Sn–Cl–Sn 173°).", "The strongest bonds, judged by their lengths, form layers, and the shortest contact between those is Br–Cl at 3.66 Å.", "The formation energy is relative to fcc Pb, grey Sn, solid Br₂ and Cl₂ molecules.", "No moments survive from a start with parallel spins.", "The band gap is indirect, from a point near k = (0.34, 0, 0) to the zone-boundary point k = (0.5, 0.5, 0). At their nearest, the two edges' k-points lie 0.30 Å⁻¹ apart. The least direct gap lies at the zone-boundary point k = (0.5, 0.5, 0). Here k is in the reciprocal axes of the conventional cell."]}, "run_times": {"relaxation_and_ground_state": ["The learned potential PET-MAD, first guess at the structure, which DFT may not use (12 atoms): 9 s on 4 vCPUs (Intel Xeon).", "r²SCAN+rVV10 single point, 2 runs (12 atoms): 11 s (20 k-points) and 30 s (24 k-points, spin-polarised) on 4 vCPUs (Intel Xeon).", "r²SCAN+rVV10 relaxation, 2 runs (12 atoms): 11 s (24 k-points, 8 steps) and 15 s (120 k-points, 5 steps) on 16 vCPUs (Intel Xeon).", "r²SCAN+rVV10 relaxation (12 atoms, 24 k-points, 8 steps): 37 s on 4 vCPUs (Intel Xeon).", "r²SCAN+rVV10 single point with band energies (12 atoms, 24 k-points, bands at 48 k-points): 6 s on 16 vCPUs (Intel Xeon).", "r²SCAN+rVV10 single point with band energies, 3 runs (12 atoms, 24 k-points): from 14 s (bands at 10 k-points) to 19 s (bands at 24 k-points) on 4 vCPUs (Intel Xeon), summing to 50 s.", "r²SCAN+rVV10+SOC single point with band energies (12 atoms, 20 k-points, bands at 12 k-points): 13 s on 16 vCPUs (Intel Xeon).", "Together these used 21 vCPU-minutes."]}}